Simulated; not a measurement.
{"property": "core-level binding energies and their shifts (XPS)", "surface": "bare CoSi₂(111), ending in a Si–Co–Si trilayer", "species": "Cl2 (chlorine), after a reaction on the surface. It is split into 2 × Cl (bonded to the surface's Co and Si). Within the adsorbate 1 Cl–Cl bond opened.", "structure_from": "r²SCAN+rVV10 in our DFT code relaxed it, after a search with a learned potential. That search was for the whole adsorbate and met this product on the way, so other products may lie lower, and the barrier to it wasn't calculated. In that functional it lies at -4.30 eV from the clean slab and the free adsorbate.", "series": ["Core levels of the products of the adsorption of the halogens on bare CoSi₂(111), ending in a Si–Co–Si trilayer, changing the halogen", "Core levels of the products of the adsorption of chlorinating gases on bare CoSi₂(111), ending in a Si–Co–Si trilayer, changing the gas", "Core levels of the products of the adsorption of Cl2 on bare silicides and aluminides, changing the compound"], "slab": "The slab was cut from the bulk crystal, with 3 Si–Co–Si trilayers. The lowest is held at the bulk's places. Here its cell has 54 Si, 27 Co and 2 Cl in all, on 1.10 nm², which makes 0.91 of the added species per nm².", "definition": "A binding energy is the energy that takes one electron out of that atom's core shell, with the other electrons relaxed and the nuclei held, as in the main line of an X-ray photoelectron spectrum (XPS). It counts from the Fermi level. For a shift from a gas, the clean face's work function is added. A shift is this line less the other, so that a positive one is a higher binding energy. Its initial-state part is the change in the depth of the shell's Kohn–Sham level without a hole, and its final-state part is the rest, which is negative where the hole is better screened. Satellites, multiplets and vibrations are left out.", "method": "Plane-wave PAW DFT in VASP 6.6.1, in r²SCAN, RPBE and PBEsol, all on that one structure, with a cutoff of 450 eV, real-space projectors, Gaussian smearing of 0.15 eV, a shifted 3×3 mesh, and the Coulomb kernel cut off across the vacuum. The PAW files are Si_GW, Co and Cl_GW. Each energy is the difference of two self-consistent total energies, with and without the hole (ΔSCF). The hole is spherical and has no spin, and the rest of the core is frozen. The runs have no spin. The electron goes to the Fermi level. Our own classical correction, for a charge and its mirror image with the calculated dipole, takes out the repulsion of the hole's periodic images. Charges are Bader's, from critic2, and count the hole's own. They're only a rough guide to a shift, since a hole makes its atom's basin swell, and the border between two atoms of one element moves easily. So a species' gain of Bader electrons overstates what the hole draws from the slab, most of all where its atom is bonded to the surface. A bond here is a distance within about 0.4 Å of the sum of two covalent radii.", "scale": "The calculation gives only differences, so each functional is made to match one measured line of each element, which no shift depends on: Cl 2p3/2 at 207.39 eV in HCl gas (as given by Beach, 1985); Co 2p3/2 at 778.06 eV from the Fermi level in CoTe₂ (as given by Shelke et al., 2025); Si 2p3/2 at 107.1 eV in SiH4 gas (our estimate from the 107.3 eV that Ozaki et al., 2016 give for Si 2p, which we take for the doublet's centre).", "known_errors": "Our lab check was on faces of metals, clean and with atoms or small molecules. r²SCAN missed 19 measured shifts of the substrate's own top atoms by 0.07 eV on average, or 20% of their mean size (RPBE by 0.06 eV and PBEsol by 0.06 eV), and by 0.1 at most, and had the right sign in 15 of the 15 of 0.2 eV or more. It missed 34 binding energies by 0.20 eV on average, or 0.05% (RPBE by 0.26 eV and PBEsol by 0.27 eV), and by 0.7 at most. In a change of those from one species or surface to another it missed by 0.29 eV, or 23% of the changes' mean size. That met our own marks. It had no case like this one, with such a species on this sort of substrate, so these values' errors may be larger. The scale of Co is set in a metallic crystal, and carries over to other materials less well. On such scales r²SCAN's binding energies of gases were off from measurements by -0.1 to +0.1 eV for Sn, -1.2 to -0.3 eV for Ti, -1.1 to -0.3 eV for Cr, +0.3 to +0.4 eV for Fe and +0.2 to +0.9 eV for Co (at most 0.3%), and no other element was tested. A distance between such a line and another element's has that error too, and shifts between like compounds should be surer. On the molecules by which we chose the PAW files, r²SCAN's shifts differed on average from those of all-electron PySCF, whose whole core relaxes, by 0.09 eV for Cl (3%; 7 molecules; 0.03 eV in the final-state part alone), 0.04 eV for Co (5%; 2 molecules; 0.17 eV in the final-state part alone) and 0.18 eV for Si (7%; 6 molecules; 0.11 eV in the final-state part alone). In tests on Al, Cu or Ru, a line moved by 0.02 eV on average and 0.07 at most with the holes twice as far apart, at the same coverage (6 holes, in PBEsol); by 0.01 eV on average and 0.02 at most with a finer k-mesh (6 holes, in PBEsol); by 0.04 eV on average and 0.14 at most with a cutoff of 600 eV and exact projectors (6 holes, in r²SCAN). At the top of a tall species the holes' distance moved one by 0.11 eV. No thicker slab of a metal was tested. No shift of a surface species from a free molecule was checked against measurements, and such a one also has the error of the face's vacuum level. The lines are for this coverage, and include the field of the species in the other cells. In three PBEsol tests outside metals, a quarter of the coverage moved a line by 0.14 to 0.37 eV, or 14 to 27% of the species' change to the vacuum level. A line also depends on its structure: bonds 0.02 Å shorter moved one molecule's Hf 4f by 0.22 eV.", "substrate": {"about": "Its own lines are of a hole in a supercell of 81 atoms of the bulk crystal, at the slab's calculated lattice. The scales' crystals have lattices of their own, so even a pure metal's line can differ a little from the one that sets its scale.", "binding_energy_eV": {"Co 2p3/2": {"r²SCAN": 778.54, "RPBE": 778.61, "PBEsol": 778.59}, "Si 2p3/2": {"r²SCAN": 99.39, "RPBE": 99.5, "PBEsol": 99.58}}, "clean_face's_work_function_eV": {"r²SCAN": 5.29, "RPBE": 5.06, "PBEsol": 5.2}, "work_function_with_the_species_in_r²SCAN_eV": 5.13}, "lines": [{"line": "Cl 2p3/2", "atom": "Cl1", "which_is": "Cl, bonded to Si and Co of the surface", "atoms_like_it_with_itself": 2, "bond_lengths_ang": {"surface Si": [2.17], "surface Co": [2.39]}, "height_over_the_clean_face's_outermost_heavy_atom_ang": 1.7, "binding_energy_eV": {"r²SCAN": 198.73, "RPBE": 198.76, "PBEsol": 198.81}, "shifts": [{"from": "free Cl2's Cl bonded to Cl", "eV": {"r²SCAN": -3.9, "RPBE": -4.02, "PBEsol": -3.9}, "initial-state_part_in_r²SCAN_eV": -0.3, "final-state_part_in_r²SCAN_eV": -3.6}], "in_r²SCAN": {"bader_charge_without_and_with_the_hole_e": [-0.66, -0.09], "species'_gain_of_bader_electrons_with_the_hole": 0.45, "range_of_the_like_atoms'_initial-state_shifts_from_this_one_eV": [0.0, 0.05], "correction_for_the_hole's_images_already_included_eV": -0.01}}, {"line": "Co 2p3/2", "atom": "Co2", "which_is": "surface Co bonded to 7 Si, and to Cl of the species", "atoms_like_it_with_itself": 2, "bond_lengths_ang": {"Si": "2.29 to 2.38", "species Cl": [2.41]}, "height_over_the_clean_face's_outermost_heavy_atom_ang": -0.5, "binding_energy_eV": {"r²SCAN": 778.23, "RPBE": 778.29, "PBEsol": 778.3}, "shifts": [{"from": "the substrate's own line", "eV": {"r²SCAN": -0.31, "RPBE": -0.32, "PBEsol": -0.29}, "initial-state_part_in_r²SCAN_eV": -0.12, "final-state_part_in_r²SCAN_eV": -0.19}], "in_r²SCAN": {"bader_charge_without_and_with_the_hole_e": [-0.78, -0.54], "correction_for_the_hole's_images_already_included_eV": 0.0}}, {"line": "Si 2p3/2", "atom": "Si3", "which_is": "surface Si bonded to 3 Co and 3 Si, and to Cl of the species", "atoms_like_it_with_itself": 1, "bond_lengths_ang": {"Co": [2.2, 2.23, 2.29], "Si": [2.53, 2.57, 2.57], "species Cl": [2.15]}, "height_over_the_clean_face's_outermost_heavy_atom_ang": -0.1, "binding_energy_eV": {"r²SCAN": 99.59, "RPBE": 99.66, "PBEsol": 99.75}, "shifts": [{"from": "the substrate's own line", "eV": {"r²SCAN": 0.21, "RPBE": 0.16, "PBEsol": 0.18}, "initial-state_part_in_r²SCAN_eV": 0.28, "final-state_part_in_r²SCAN_eV": -0.07}], "in_r²SCAN": {"bader_charge_without_and_with_the_hole_e": [0.96, -0.01], "correction_for_the_hole's_images_already_included_eV": 0.0}}, {"line": "Si 2p3/2", "atom": "Si4", "which_is": "surface Si bonded to 3 Co and 2 Si, and to Cl of the species", "atoms_like_it_with_itself": 1, "bond_lengths_ang": {"Co": [2.21, 2.23, 2.34], "Si": [2.56, 2.6], "species Cl": [2.17]}, "height_over_the_clean_face's_outermost_heavy_atom_ang": 0.0, "binding_energy_eV": {"r²SCAN": 99.45, "RPBE": 99.52, "PBEsol": 99.62}, "shifts": [{"from": "the substrate's own line", "eV": {"r²SCAN": 0.06, "RPBE": 0.03, "PBEsol": 0.05}, "initial-state_part_in_r²SCAN_eV": 0.19, "final-state_part_in_r²SCAN_eV": -0.13}], "in_r²SCAN": {"bader_charge_without_and_with_the_hole_e": [0.94, 0.01], "correction_for_the_hole's_images_already_included_eV": 0.0}}], "agreement_of_the_functionals": {"shifts_whose_sign_they_agree_on": 3, "shifts_whose_sign_they_disagree_on": 0, "other_shifts_within_0.1_eV_of_zero_in_one_or_more": 1, "their_mean_span": "0.05 eV, or 5% of the shifts' mean size"}, "clean_face's_top_atoms'_binding_energies_in_r²SCAN_eV": ["Si bonded to 3 Co and 3 Si, 0.0 Å deep: 98.54", "Co bonded to 7 Si, 0.7 Å deep: 778.24", "Si bonded to 4 Co and 3 Si, 1.4 Å deep: 99.23", "Si bonded to 4 Co, 2.9 Å deep: 99.33"], "structure": {"about": "In Å, with z along the outward normal. The atoms with lines are numbered, and the rest of the species and the slab's nearest atoms follow.", "cell_ang": [[11.259, 0.0, 0.0], [-5.629, 9.75, 0.0], [0.0, 0.0, 20.0]], "atoms": ["Cl1 0.00 0.00 0.00", "Co2 1.85 -4.22 -2.16", "Si3 1.91 -1.97 -1.76", "Si4 -0.03 1.36 -1.70", "Cl 1.87 -3.19 0.02", "Co 3.72 -0.90 -2.40", "Co -1.90 2.33 -2.38", "Co -0.02 -0.93 -2.21", "Co 1.84 2.36 -2.38", "Si 3.81 -5.32 -1.69", "Si -0.10 -5.33 -1.68", "Si 1.85 -6.33 -3.11", "Si -0.01 -3.08 -3.06", "Si 1.84 -4.18 -4.54", "Si 3.73 -3.10 -3.10", "Si -0.02 3.46 -3.16", "Si 1.83 0.22 -3.12", "Si -1.89 0.16 -3.10", "Si -1.98 -2.05 -1.70", "Si -0.03 -0.93 -4.56", "Si 3.72 -0.92 -4.68"]}, "run_times": ["the ground state of a slab in VASP, in PBEsol and then RPBE and then r²SCAN (83 atoms): 909 s on 16 vCPUs (AMD EPYC).", "a core hole of a slab in VASP, in PBEsol and then RPBE and then r²SCAN, 4 runs (83 atoms): 951 to 1,970 s each on 16 vCPUs (AMD EPYC, Intel Xeon)."]}